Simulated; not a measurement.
{"material": "CuPd(110) on Mo₂N(101) (anti-anatase structure)", "family": "metal films on conducting carbides and nitrides", "design": {"metal": "CuPd(110)", "substrate": "Mo2N(101)"}, "interface": "CuPd(110) on Mo₂N(101) (anti-anatase structure)", "metal_structure": "caesium chloride", "model": "A clean film on a clean face, at 0 K. It is strained to a common cell with at least six of its atoms to a layer, and never to a smaller one or a multiple of that, even where the two lattices match, so it usually meets the face at many different sites. The work of adhesion is the work to part them, or twice the metal's surface energy if that is less. The contact angle follows from it by the Young–Dupré equation.", "method": "r²SCAN+rVV10 with PAW at 450 eV, in the DFT code. The learned potential PET-MAD searched for the face's reconstruction and the film's placing, and DFT relaxed the lowest that it found, with the ceramic's lower half held and the film's outer layers rigid. There is no dipole correction. Each material's crystal and surface energy, and an insulator's band edges, were calculated once beforehand, and aren't among this design's timed runs.", "check_against_measurements": {"summary": "The work of adhesion was compared with published wetting, mostly read at second hand (Samsonov 1980, Xiao 1996, Nicholas 1998, Frage 2002, and others). Nearly all is of liquid drops, whose works were divided by 0.78, the median ratio of the liquids' measured tensions to the calculated surface energies. Only six pairs on these crystals were scored, too few for a verdict. Changes between Ag, Cu, Co and Ni on TiN were 0.89 J/m² off, against 1.68 for predicting none. The one change of substrate was 2.7 J/m² off, against a single doubtful angle for Co on ZrN, so the least change is supported only for a change of metal. On TiN and TiC, Ag, Cu, Co and Sn came out 0.5 to 1.2 J/m² too high. Pairs that reacted in the laboratory or were disputed were left out, though some are allowed here, such as Co on TiC. The angle was not scored, and the height is unchecked. Those six are all on the rock salt structure. Two that were found later, Cu on Mo₂C and Ag on Ti₂SnC, were missed by 0.1 and 0.2 J/m². The second was calculated to wet fully, so its value is just twice silver's surface energy. The other structures are unchecked, as are films of Sb, Bi and compounds.", "properties": {"work of adhesion": {"bar": "missed, with an error in a change of 1.30 J/m² where at most 0.45 was allowed, on 4 independent changes where 8 were needed", "least_change_taken_as_resolved": "1.5 J/m²"}}}, "warnings": ["The film is perfectly ordered, and none of its elements is let gather at a face. Its contact angle is only formal."], "work_of_adhesion_J_per_m2": 3.2, "work_to_part_J_per_m2": 3.2, "work_to_part_before_sides_relax_J_per_m2": 3.65, "work_to_part_by_PET_MAD_J_per_m2": 2.61, "given_back_as_sides_relax_J_per_m2": {"film": 0.35, "ceramic": 0.1}, "contact_angle_degrees": 50, "metal_surface_energy_J_per_m2": 1.95, "ceramic_surface_energy_mean_of_both_faces_J_per_m2": 2.63, "first_layer_above_highest_ceramic_atom_angstrom": 1.8, "first_layer_to_nearest_ceramic_atom": {"Cu–Mo": {"least_angstrom": 2.57, "mean_angstrom": 2.66, "film_atoms": 3, "film_atoms_near_the_least": 3, "near_means_within_angstrom": 0.35}, "Cu–N": {"least_angstrom": 1.98, "mean_angstrom": 2.42, "film_atoms": 3, "film_atoms_near_the_least": 2, "near_means_within_angstrom": 0.35}, "Pd–Mo": {"least_angstrom": 2.47, "mean_angstrom": 2.65, "film_atoms": 3, "film_atoms_near_the_least": 3, "near_means_within_angstrom": 0.35}, "Pd–N": {"least_angstrom": 2.14, "mean_angstrom": 2.65, "film_atoms": 3, "film_atoms_near_the_least": 1, "near_means_within_angstrom": 0.35}}, "in_the_top_angstrom_of_a_cell_of_the_bare_face": "1 N and 1 Mo", "area_angstrom2": 38.1, "film_principal_strains": [0.0127, 0.0084], "angle_as_laid_between_film_shortest_in_plane_bond_and_face_shortest_repeat_degrees": 35.1, "k_mesh": [6, 3, 1], "crystals": ["Mo₂N is indexed in I41/amd, with a = 4.248 Å, c = 7.903 Å, as DFT relaxed it. It started from the Crystallography Open Database's entry 1541975, which PET-MAD relaxed first.", "CuPd is indexed in Pm-3m, with a = 2.966 Å, as DFT relaxed it. It started from the Crystallography Open Database's entry 9008813, which PET-MAD relaxed first."], "structure_relaxed_by_PET_MAD": {"cell_angstrom": [[1.818, 3.839, 0.0], [-8.11, 3.839, 0.0], [0.0, 0.0, 29.379]], "elements": ["Mo", "Mo", "N", "N", "N", "N", "Mo", "Mo", "Mo", "Mo", "Mo", "Mo", "Mo", "Mo", "N", "N", "N", "N", "Mo", "Mo", "Mo", "Mo", "Mo", "Mo", "Mo", "Mo", "N", "N", "N", "N", "Mo", "Mo", "Mo", "Mo", "Mo", "Mo", "Pd", "Pd", "Pd", "Cu", "Cu", "Cu", "Pd", "Pd", "Pd", "Cu", "Cu", "Cu", "Pd", "Pd", "Pd", "Cu", "Cu", "Cu", "Pd", "Pd", "Pd", "Cu", "Cu", "Cu"], "positions_angstrom": [[1.42, 4.019, 5.693], [-3.543, 4.019, 5.693], [0.513, 2.096, 5.5], [-2.633, 5.936, 5.5], [-0.263, 4.812, 6.407], [-5.227, 4.812, 6.407], [-1.127, 2.87, 6.519], [-4.273, 6.709, 6.519], [-1.851, 5.567, 7.386], [-6.815, 5.567, 7.386], [0.803, 4.306, 8.244], [-4.16, 4.306, 8.244], [-1.637, 3.115, 9.161], [-4.783, 6.954, 9.161], [-0.841, 5.085, 9.241], [-5.805, 5.085, 9.241], [-0.175, 0.083, 10.17], [-3.321, 3.922, 10.17], [0.646, 2.044, 10.222], [-4.318, 2.044, 10.222], [-1.885, 0.897, 11.174], [-4.996, 4.715, 11.179], [-2.282, 3.41, 12.048], [-5.409, 7.258, 11.98], [0.049, 2.354, 12.869], [-3.058, 6.142, 12.969], [0.972, 4.23, 12.882], [-3.94, 4.188, 12.971], [-1.966, 2.465, 15.658], [-5.841, 5.993, 15.667], [-0.529, 5.092, 14.038], [-5.584, 4.903, 13.947], [-8.01, 3.797, 14.609], [-3.014, 3.88, 14.8], [0.005, 2.303, 15.537], [-3.84, 6.286, 15.49], [-4.263, 6.901, 17.875], [-6.988, 8.111, 17.478], [-9.776, 9.405, 16.961], [-6.462, 5.564, 17.539], [-9.444, 6.912, 17.63], [-11.955, 8.134, 17.547], [-5.19, 4.99, 19.711], [-7.933, 6.285, 19.611], [-10.606, 7.566, 19.727], [-5.736, 7.601, 19.736], [-8.401, 8.857, 19.541], [-10.912, 10.058, 19.676], [-4.288, 6.938, 21.782], [-6.991, 8.218, 21.782], [-9.694, 9.497, 21.782], [-6.548, 5.658, 21.782], [-9.251, 6.938, 21.782], [-11.954, 8.217, 21.782], [-5.196, 5.018, 23.879], [-7.9, 6.298, 23.879], [-10.603, 7.578, 23.879], [-5.639, 7.578, 23.88], [-8.342, 8.857, 23.88], [-11.046, 10.137, 23.88]]}, "structure_relaxed_by_DFT": {"cell_angstrom": [[1.818, 3.839, 0.0], [-8.11, 3.839, 0.0], [0.0, 0.0, 29.379]], "elements": ["Mo", "Mo", "N", "N", "N", "N", "Mo", "Mo", "Mo", "Mo", "Mo", "Mo", "Mo", "Mo", "N", "N", "N", "N", "Mo", "Mo", "Mo", "Mo", "Mo", "Mo", "Mo", "Mo", "N", "N", "N", "N", "Mo", "Mo", "Mo", "Mo", "Mo", "Mo", "Pd", "Pd", "Pd", "Cu", "Cu", "Cu", "Pd", "Pd", "Pd", "Cu", "Cu", "Cu", "Pd", "Pd", "Pd", "Cu", "Cu", "Cu", "Pd", "Pd", "Pd", "Cu", "Cu", "Cu"], "positions_angstrom": [[1.42, 4.019, 5.693], [-3.543, 4.019, 5.693], [0.513, 2.096, 5.5], [-2.633, 5.936, 5.5], [-0.263, 4.812, 6.407], [-5.227, 4.812, 6.407], [-1.127, 2.87, 6.519], [-4.273, 6.709, 6.519], [-1.851, 5.567, 7.386], [-6.815, 5.567, 7.386], [0.803, 4.306, 8.244], [-4.16, 4.306, 8.244], [-1.637, 3.115, 9.161], [-4.783, 6.954, 9.161], [-0.841, 5.085, 9.241], [-5.805, 5.085, 9.241], [-0.175, 0.083, 10.17], [-3.321, 3.922, 10.17], [0.646, 2.044, 10.222], [-4.318, 2.044, 10.222], [-1.868, 0.89, 11.149], [-4.976, 4.732, 11.163], [-2.286, 3.413, 12.021], [-5.408, 7.249, 11.969], [-0.003, 2.363, 12.853], [-3.02, 6.129, 12.964], [0.949, 4.219, 12.875], [-3.944, 4.169, 12.97], [-1.955, 2.461, 15.646], [-5.863, 5.969, 15.638], [-0.543, 5.076, 14.024], [-5.618, 4.875, 13.914], [-7.997, 3.786, 14.586], [-3.043, 3.876, 14.805], [-0.003, 2.27, 15.527], [-3.854, 6.255, 15.453], [-4.272, 6.903, 17.805], [-7.006, 8.086, 17.41], [-9.785, 9.407, 16.945], [-6.457, 5.551, 17.475], [-9.448, 6.906, 17.576], [-11.974, 8.14, 17.459], [-5.191, 4.993, 19.622], [-7.937, 6.28, 19.524], [-10.61, 7.581, 19.623], [-5.74, 7.603, 19.645], [-8.398, 8.856, 19.459], [-10.909, 10.065, 19.584], [-4.295, 6.936, 21.669], [-6.998, 8.216, 21.669], [-9.701, 9.496, 21.669], [-6.555, 5.657, 21.669], [-9.258, 6.936, 21.669], [-11.961, 8.216, 21.669], [-5.203, 5.017, 23.766], [-7.907, 6.297, 23.766], [-10.61, 7.576, 23.766], [-5.646, 7.576, 23.766], [-8.349, 8.856, 23.766], [-11.053, 10.136, 23.766]]}, "run_times": ["search of a film's placings with PET-MAD (60 atoms): 45 s on 16 vCPUs (AMD EPYC).", "r²SCAN+rVV10 relaxation of a slab, 5 runs (24 to 60 atoms): 113 to 276 s each on 16 vCPUs (AMD EPYC, Intel Xeon)."]}